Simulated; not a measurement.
{"formula": "MgTeO4", "space_group": "P2/c", "property": "point defect", "of": {"defect": "Cl on O's site", "site": ["O", "4g", 0.24, 0.1229, 0.5949]}, "method": {"name": "r²SCAN supercell at one k-point, searched from several starting structures in PBEsol, corrected for its size, and set against HSE06's band edges", "program": "VASP 6.6.1, with our DFT code for the band edges and the permittivity, and pydefect 0.10.1 for the correction"}, "notes": ["Charges from +1 to −1 were calculated, in a supercell of 96 atoms whose images lie 10.9 Å apart. There, at one mean-value k-point, away from Γ, VASP relaxed twelve defect structures with PBEsol, and then, with r²SCAN, the best at each charge that the defect held. A relaxation stops, often at its first step in the second functional, once it is predicted to gain under 4 meV more in the first or 8 meV in the second, and that gain is counted. One that runs out of steps may have up to 50 meV left. The size correction (after Kumagai and Oba) uses a static permittivity of 8.5 to 11.0 by axis. Of two sites it is on the one that is lowest at a charge of +1, by 0.38 eV in PBEsol. Its other charges were started only there, and on another site its levels may differ.", "The remaining notes are on the crystal's structure and ground state.", "The gap in r²SCAN is typically 20 to 30% too narrow, by our tests."], "caution": "Some of these results are doubtful; see the notes after them.", "values": {"host_band_gap_eV": 3.62, "stable_charges": [1, 0], "further_charges_may_be_stable": true, "transition_levels": [{"charges": "+1/0", "above_valence_band_eV": null, "below_conduction_band_eV": null}], "formation_energy_with_fermi_level_at_valence_band_top_eV": {"+1": 0.71, "0": null, "-1": 7.58}, "formation_energy_with_fermi_level_in_mid_gap_eV": 2.52, "growth_for_these_energies": {"chemical_potentials_from_elements_at_0_K_eV": {"Cl": -1.2, "O": -0.98}, "in_equilibrium_with": ["Cl₂ gas at 1000 K and 1 bar", "solid Mg₃TeO₆ from the Materials Project", "solid Mg₂Te₃O₈ from the Materials Project"]}, "unpaired_electrons": {"+1": 0, "0": 1}}, "structure": {"cell": {"a": 4.689, "b": 5.599, "c": 5.038, "beta": 93.11}, "sites": [["Mg", "2e", 0, 0.1525, 0.25], ["Te", "2f", 0.5, 0.6662, 0.25], ["O", "4g", 0.24, 0.1229, 0.5949], ["O", "4g", 0.2818, 0.395, 0.0665]], "relaxed_in": "r²SCAN", "starting_structure": "a calculated one from the Materials Project"}, "ground_state": {"method": "r²SCAN", "program": "our DFT code", "energy_above_hull_meV_per_atom": 0, "magnetic_order": "none"}, "notes_on_the_results": {"notes": ["Aligned by the mean electrostatic potential, HSE06's valence-band top lies 0.88 eV below r²SCAN's, and its conduction-band bottom 0.30 eV above r²SCAN's, whose gap is 2.43 eV with the supercell's settings. These values leave out spin–orbit coupling, which hardly changes the ground state's gap. Unless it is said below, a deep level stays put while those edges move, so its depth changes by that edge's shift.", "It isn't known whether the defect can turn negative.", "At a charge of +1, it has 1 Te at 2.28 Å, 2 Mg at 2.30 to 2.36 Å and 2 O at 2.76 Å, where O had 1 Te at 1.84 Å, 2 Mg at 2.02 to 2.09 Å and 2 O at 2.87 to 2.91 Å. At a charge of 0 the defect has the localised electron. 27% of its orbital is on one Te, with 12% on one Cl and 49% in all on five O nearby. The Te's 5 bonds to O, of 1.83 to 1.99 Å, lengthen by between 0.04 and 0.18 Å, and its bond to Cl, of 2.28 Å, lengthens by 0.08 Å.", "By these energies the crystal can't form from O₂ at 1000 K and 1 bar (−1.10 eV for O), so the growth that needs the least of that gas is taken, whether or not it is the best.", "The following capture's numbers are only for information, and aren't settled, since the energy of one of its two charges isn't. At a charge of 0 the defect can capture a hole from the valence-band top, which frees 2.84 eV. The atoms then move, by 1.6 amu^½ Å in mass-weighted distance, and give 1.19 eV to phonons, so the emission peaks at 1.66 eV. Of that relaxation, 0.31 eV is the correction for the cell's size, mostly for the ions' polarisation beyond it. The motion and its forces are only those within the cell. By the forces that set off that motion, the phonons' mean energy is 67 meV, and so the Huang–Rhys factor is 18. That makes the band 0.66 eV wide at half its height in the cold, and 0.72 eV at 300 K. The two states' parabolas cross 0.58 eV up, which is the classical barrier to capture without light. Any error in HSE06's gap passes into these energies.", "At a charge of 0 the electron is loosely trapped. In our tests such ones came out up to 1.1 eV deeper than in HSE06, so that charge's energy and levels aren't settled.", "These numbers aren't settled, and are only for information. With the Fermi level at the valence-band top, the formation energy came out at 3.56 eV at a charge of 0. A localised carrier's energy is from an orbital of the distorted cell without it, and moves with its band edge from r²SCAN to HSE06. Counted from the valence-band top, the runs put the level (+1/0) at 2.84 eV.", "Only the nearest neighbours are listed, so longer bonds may be left out. HSE06 often makes so wide a gap too narrow, by a few tenths of an eV or, in the widest, by over 2 eV, so levels may lie further from one edge or both than is given, and one just inside the true gap may be missed. The edges' error also passes into the formation energies of charged states, and of those with a shallow or localised carrier."], "on_the_method": {"known_error": "Twenty donors' levels were 0.15 eV from measured ones on average, but the seven deeper than 0.1 eV were 0.4 off and the worst 1.4; formation energies were 0.5 eV off for Schottky and Frenkel pairs, nearly all in halides, and a like calculation of neutral oxygen vacancies was 0.8 eV off."}}, "run_times": {"this_property": ["Our DFT code, r²SCAN single point (12 atoms, 72 k-points): 8 s on 4 vCPUs (Intel Xeon Platinum 8488C).", "Our DFT code, HSE06 single point with band energies (12 atoms, 72 k-points, bands at 1 k-point): 50 s on 16 vCPUs (Intel Xeon).", "Our DFT code, r²SCAN single point with band energies (12 atoms, 160 k-points, bands at 4 k-points): 12 s on 4 vCPUs (Intel Xeon).", "Our DFT code, r²SCAN DFPT Γ-point phonons, permittivity and Born charges with their ground state (12 atoms, 108 k-points, further k-points of its own for the field's response): 76 s on 4 vCPUs (AMD EPYC).", "pydefect, finite-size charge corrections, 14 runs: 2 to 3 s each on 4 vCPUs, summing to 36 s.", "Its runs, timed or not, include those on the perfect crystal, and any on an element, but not those behind its hull of competing phases."]}}